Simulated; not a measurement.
{"formula": "Cs3Bi3PaSe8", "space_group": "R-3m", "property": "orbital make-up of the electronic states", "method": {"name": "r²SCAN+rVV10, with Löwdin's projections of the states", "program": "our DFT code", "known_error": "In our tests on 61 crystals, our DFT code and VASP agreed within 0.05 eV on a centre and 1 point on a share nine times in ten, but another choice of orbitals often changes a share by 10 to 60% of itself, and typically moves a centre by 0.1 eV, or by 0.3 for an early metal's d and 0.7 for a metal's p."}, "notes": ["Our DFT code projects the states on free atoms' orbitals, made orthogonal by Löwdin's method, and our own script averages over energy, so counts and shares are approximate.", "A shell's centre is the mean energy of the middle 80% of its filled states, over all its element's atoms, and its marks are the means around their 10% and 90% points. Its count includes its share of the bonds, so a formally empty shell has one too.", "Energies are from the valence-band top, and states are counted down to −12 eV, or −17 for Cs 5p, Bi 6s, Bi 6p, Pa 6d and Se 4p. A shell may have gaps between its marks, so its centre is a mean and needn't be a level. Weight in a distant band can pull a mark far out, and the centre too.", "In reality the 5f states of Pa are much changed by spin–orbit coupling and by correlation, which are left out, so their figures are only a rough guide.", "The shares of the highest filled and the lowest empty state are means over any states that are degenerate with them. Those within 0.3 eV can differ, since a flatter band nearby can outweigh that state.", "The rest of the states lies in shells that aren't named, such as most elements' outer s, or in no orbital, as between the atoms. Most metals' empty p shells aren't projected on, so their neighbours' counts and shares take in part of that weight.", "The empty d shell of Cs isn't projected on, so the other atoms' shares take in part of that weight.", "The d shell of Pa is wide enough to take in part of the neighbours' states, so its weight in the filled states can be too high.", "These states are calculated without spin–orbit coupling, which would split Bi 6p, Cs 5p and Se 4p, and could mix or swap the make-up of the band edges.", "The remaining notes are on the crystal's structure and ground state.", "Few compounds of Pa have been made, so a missing competing phase is likelier than usual.", "A partly filled 5f shell has several states in r²SCAN, and a calculation can end in one that is up to 0.1 eV per atom above the lowest, with another gap and another ranking of the magnetic orders.", "r²SCAN puts the filled 5f levels of protactinium too high and the empty ones too low, so the real gap may be much wider than r²SCAN's.", "With spin–orbit coupling a gap in r²SCAN+rVV10 is usually too narrow, so it needn't be nearer the real one than the gap without.", "r²SCAN+rVV10 can choose the wrong magnetic order, or give one to a crystal that really has none."], "caution": "The crystal's structure or ground state is in some doubt; see the notes after the results.", "values": {"filled_shells": {"Cs 5p": {"electrons_per_atom": 6.0, "centre_eV": -9.76, "lower_mark_eV": -10.2, "upper_mark_eV": -9.5}, "Bi 6s": {"electrons_per_atom": 2.0, "centre_eV": -11.22, "lower_mark_eV": -14.4, "upper_mark_eV": -4.3}, "Bi 6p": {"electrons_per_atom": 2.2, "centre_eV": null, "lower_mark_eV": null, "upper_mark_eV": -3.4}, "Pa 6d": {"electrons_per_atom": 2.4, "centre_eV": null, "lower_mark_eV": null, "upper_mark_eV": -2.3}, "Pa 5f": {"electrons_per_atom": 1.8, "centre_eV": -0.99, "lower_mark_eV": -2.8, "upper_mark_eV": 0.0}, "Se 4p": {"electrons_per_atom": 4.7, "centre_eV": -3.03, "lower_mark_eV": -5.0, "upper_mark_eV": -2.0}}, "shares_within_0.3_eV_of_the_valence_band_top_percent": {"Pa 5f": 98, "Se 4p": 1, "Bi 6p": 1, "the rest": 1}, "shares_within_0.3_eV_of_the_conduction_band_bottom_percent": {"Bi 6p": 54, "Se 4p": 18, "Pa 5f": 10, "the rest": 17}, "shares_of_the_highest_filled_state_percent": {"Pa 5f": 99}, "shares_of_the_lowest_empty_state_percent": {"Bi 6p": 54, "Se 4p": 13, "Pa 5f": 13, "the rest": 20}}, "structure": {"cell": {"a": 8.496, "c": 25.472}, "sites": [["Cs", "9d", 0.5, 0, 0.5], ["Bi", "9e", 0.5, 0, 0], ["Pa", "3a", 0, 0, 0], ["Se", "6c", 0, 0, 0.2689], ["Se", "18h", 0.163, 0.837, 0.0629]], "relaxed_in": "r²SCAN+rVV10", "starting_structure": "a calculated one from the Alexandria database"}, "ground_state": {"method": "r²SCAN+rVV10", "program": "our DFT code", "energy_above_hull_meV_per_atom": 21, "magnetic_order": "antiferromagnetic", "kind_of_order_is_decided_in_this_method": false}, "notes_on_the_results": {"notes": ["Part of Bi 6p lies far down, among the s bands, which pull its lower mark down to −11.5 eV, and can pull its centre too, which comes out at −4.92 eV, so neither is given as a value.", "Part of Pa 6d lies far down, among the s bands, which pull its lower mark down to −13.5 eV, and can pull its centre too, which comes out at −4.97 eV, so neither is given as a value.", "The highest energy at which Cs 5p holds most of the states is −9.31 eV, and the next band begins 3.95 eV above that.", "The remaining notes are on the crystal's structure and ground state.", "The ground state's moments on protactinium are the spins alone, without the orbital moments that spin–orbit coupling brings. The real moments on protactinium, and their order, may be quite different, or they may vanish.", "The magnetic order is undecided, since the lowest states are too close to rank with confidence. The spins lie 8.5 Å or more apart and hardly couple, so they would be paramagnetic at all but the lowest temperatures."]}, "run_times": {"this_property": ["Our DFT code, r²SCAN+rVV10 single point with density of states (30 atoms, 36 k-points, 210-point k-mesh for the density of states, spin-polarised): 7.9 min on 16 vCPUs (Intel Xeon)."]}}